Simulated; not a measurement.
{"formula": "YRuAl4", "space_group": "Pmma", "property": "Mössbauer parameters", "of": {"nucleus": "99Ru"}, "method": {"name": "r²SCAN", "program": "dft", "known_error": "In our tests its isomer shifts missed 11 measured ones by 0.06 mm/s on average, of a range of 1.9."}, "notes": ["The parameters are for atoms at rest. Velocities are for the γ ray of 89.4 keV. The coupling is eQVzz, for the excited level's tabulated quadrupole moment Q of +231 mb (Stone, IAEA, INDC(NDS)-0833, 2021).", "The isomer shift is against Ru metal, from the density at the nucleus by a straight line that is fitted to the measured shifts of 11 sites. Four of those are complex ions, which we calculated in salts of our own choice. We haven't compared this nucleus's calculated couplings with measured ones."], "values": {"sites": {"Ru": {"isomer_shift_mm_per_s": -0.2, "quadrupole_coupling_mm_per_s": -0.19, "Vzz_1e21_V_per_m2": -2.45, "asymmetry": 0.15, "Vzz_axis": "along b"}}}, "structure": {"cell": {"a": 7.735, "b": 4.097, "c": 6.834}, "sites": [["Y", "2e", 0.25, 0, 0.3764], ["Ru", "2e", 0.25, 0, 0.8025], ["Al", "2a", 0, 0, 0], ["Al", "2f", 0.25, 0.5, 0.0414], ["Al", "4j", 0.0659, 0.5, 0.6917]], "relaxed_in": "r²SCAN", "starting_structure": "a calculated one from the Alexandria database"}, "ground_state": {"method": "r²SCAN", "program": "dft", "energy_above_hull_meV_per_atom": 56, "magnetic_order": "none"}, "notes_on_the_results": {"notes": ["By Löwdin's projections, Ru's d orbitals hold 7.73 electrons, and dxy + dx²−y² − (dxz + dyz)/2 − dz² is −0.01, with z along the axis of Vzz. These counts move charge from anions to cations, so they compare only between sites with like neighbours, and to about 0.03 electron. A positive imbalance makes Vzz more positive, but uneven p orbitals, which aren't counted, often outweigh it."]}, "run_times": {"this_property": ["r²SCAN single point with electric field gradients, 2 runs (12 atoms): 9 s (420 k-points) and 10 s (896 k-points) on 16 vCPUs (AMD EPYC).", "r²SCAN single point (12 atoms, 420 k-points): 9 s on 16 vCPUs (AMD EPYC).", "Together these used 7.5 vCPU-minutes."]}}